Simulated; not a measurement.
{"formula": "Sc2Mg7", "space_group": "P-31m", "property": "Bader charges", "method": {"name": "r²SCAN, with Bader's analysis of the density", "program": "our DFT code", "known_error": "In our tests on over 100 crystals, our DFT code's and VASP's mean charges of an element differed by 0.01 e in the median, and by about 0.3 e at most, in perchlorates, where our DFT code's match a calculation with all the electrons."}, "notes": ["Sites are numbered by element in the order of the structure's list, and are given only where an element's atoms differ by 0.05 e or more.", "A range is over the atoms of one site, which the magnetic order or its distortion makes unlike.", "A Bader charge is not an oxidation state: in a salt it's usually smaller, and in an alloy it also counts how the atoms share the space.", "Our own script averages the atoms' charges, and gives any maximum of the density on a bond between two like atoms of a non-metal or metalloid to those atoms.", "Electrons between the atoms, as in an electride, count as an atom's unless the density has a maximum there."], "caution": "The crystal's structure or ground state is in some doubt; see the notes after the results.", "structure": {"cell": {"a": 5.579, "c": 7.769}, "sites": [["Sc", "2c", "1/3", "2/3", 0], ["Mg", "1a", 0, 0, 0], ["Mg", "6k", 0.3295, 0, 0.3323]], "relaxed_in": "r²SCAN", "starting_structure": "a calculated one from the Alexandria database"}, "values": {"mean_charges_e": {"Sc": 0.55, "Mg": -0.16}, "charges_of_unlike_sites_e": {"Mg1": 0.88, "Mg2": {"from": -0.38, "to": -0.31}}, "mean_basin_volumes_Å3": {"Sc": 21.1, "Mg": 23.9}}, "ground_state": {"method": "r²SCAN", "program": "our DFT code", "energy_above_hull_meV_per_atom": 48, "magnetic_order": "antiferromagnetic", "kind_of_order_is_decided_in_this_method": false}, "notes_on_the_results": {"notes": ["The remaining notes are on the crystal's structure and ground state.", "The magnetic order is undecided, since the lowest states are too close to rank with confidence. DFT often gives a metal weak moments that the real one lacks, so this one's may not be real."]}, "run_times": {"this_property": ["Our DFT code, r²SCAN single point with Bader charges (18 atoms, 350 k-points, spin-polarised): 99 s on 16 vCPUs (AMD EPYC)."]}}